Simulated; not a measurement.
{"formula": "Zn4SeS3", "space_group": "P-43m", "property": "point defect", "of": {"defect": "N on Se's site"}, "method": {"name": "HSE06 supercell at one k-point, with the atoms relaxed from where r²SCAN left them after a search in PBEsol, and corrected for its size", "program": "VASP 6.6.1, with our DFT code for the band gap and the permittivities, and pydefect 0.10.1 for the correction", "known_error": "Only two deep acceptors' levels were checked, which were 0.06 and 0.13 eV deeper than measured; it binds localised holes less deeply than our study in r²SCAN, by up to 2 eV in the widest gaps; those tests had no relaxation in the hybrid."}, "notes": ["Only the nearest neighbours are listed, so longer bonds may be left out.", "The remaining notes are on the crystal's structure and ground state.", "The gap in r²SCAN is typically 20 to 30% too narrow, by our tests."], "caution": "Some of these results are doubtful; see the notes after them.", "values": {"host_band_gap_eV": 3.06, "stable_charges": [1, 0, -1], "further_charges_may_be_stable": true, "transition_levels": [{"charges": "+1/0", "above_valence_band_eV": 0.13, "below_conduction_band_eV": 2.93}, {"charges": "0/-1", "above_valence_band_eV": 0.15, "below_conduction_band_eV": 2.91, "kind": "shallow acceptor"}]}, "structure": {"cell": {"a": 5.459}, "sites": [["Zn", "4e", 0.2563, 0.2563, 0.2563], ["Se", "1a", 0, 0, 0], ["S", "3c", 0, 0.5, 0.5]], "relaxed_in": "r²SCAN", "starting_structure": "an ordered model of a disordered alloy, made by putting other elements into a structure from the Materials Project or the Crystallography Open Database and relaxing it with the learned potential PET-OMat"}, "ground_state": {"method": "r²SCAN", "program": "our DFT code", "energy_above_hull_meV_per_atom": 8, "magnetic_order": "none"}, "notes_on_the_results": {"notes": ["Charges from +3 to −1 were calculated, in a supercell of 48 atoms whose images lie 9.5 Å apart. There, at one mean-value k-point, away from Γ, VASP relaxed 19 defect structures with PBEsol, and then, with r²SCAN, the best at each charge that the defect held. A relaxation stops, often at its first step in the second functional, once it is predicted to gain under 4 meV more in the first or 8 meV in the second, and that gain is counted. One that runs out of steps may have up to 50 meV left. The size correction (after Kumagai and Oba) uses a static permittivity of 8.8.", "VASP then relaxed the perfect cell and five of the defect's structures in HSE06, on the same lattice. The perfect cell's atoms moved by up to 0.01 Å, which gained 0.00 eV, and the defect's structures were given the same moves beforehand. The valence-band top is the perfect cell's highest level, moved by r²SCAN's step from its k-point to the true top. The gap of 3.06 eV is HSE06's by our DFT code on r²SCAN's structure, plus the 0.03 eV by which relaxing widened it at the cell's k-point.", "With r²SCAN, VASP also ran the states that are stable or nearly so in a larger supercell, of 96 atoms whose images lie 13.4 Å apart, but at a charge of 0, a carrier that was held in the first cell didn't stay localised there. So they all keep the first cell's energies, of which that state's is less sure than usual.", "As the Fermi level rises through the gap, the defect's charge goes from +1 to 0, then −1. (+1/0) lies 0.13 eV above the valence-band top and 2.93 eV below the conduction-band bottom. (0/−1) is shallow: no deeper state of its hole was found, and a hydrogen-like model with a calculated band mass of 0.87 free-electron masses binds it by roughly 0.15 eV.", "Counting from the valence-band top, the study from r²SCAN's energies, in HSE06's gap of 3.03 eV on r²SCAN's structure, has (0/−1) at 0.17 eV. That study's energy at a charge of 0 isn't plain r²SCAN's, whose self-interaction tends to spread a carrier. The trapped hole's energy is taken from its orbital, as calculated in the same structure without that carrier. Not all of that study's levels are settled.", "At a charge of −1, it has 4 Zn at 1.96 Å, where Se had 4 Zn at 2.42 Å. At a charge of +1, it has 1 S at 1.82 Å and 3 Zn at 2.01 to 2.04 Å, where Se had 4 Zn at 2.42 Å, and lies 1.1 Å off the site, and one S atom has moved 1.1 Å towards the defect's site.", "The defect's own relaxation in HSE06 gained 0.25 eV at +3, 0.05 eV at +2, 0.02 eV at +1, 0.04 eV at 0 and 0.00 eV at −1.", "No starting structure put a second hole into the first one's distortion, so a state with two may lie lower than any here, which would deepen its level or add one.", "A shallow level's depth isn't the hybrid's own, since the model takes its mass and permittivity from the study in r²SCAN. HSE06 often makes so wide a gap too narrow, by a few tenths of an eV or, in the widest, by over 2 eV, so levels may lie further from one edge or both than is given, and one just inside the true gap may be missed."]}, "run_times": {"this_property": ["Our DFT code, r²SCAN single point (8 atoms, 54 k-points): 4 s on 4 vCPUs (AMD EPYC).", "Our DFT code, HSE06 single point with band energies (8 atoms, 54 k-points, bands at 1 k-point): 17 s on 16 vCPUs (AMD EPYC).", "Our DFT code, r²SCAN single point with band energies (8 atoms, 108 k-points, bands at 4 k-points): 7 s on 4 vCPUs (AMD EPYC).", "Our DFT code, r²SCAN DFPT Γ-point phonons, permittivity and Born charges with their ground state (8 atoms, 5×5×5 k-mesh, 5×5×5 k-mesh for the density and further k-points of its own for the field's response): 19 s on 16 vCPUs (AMD EPYC).", "pydefect, finite-size charge corrections, 32 runs: 2 to 3 s each on 4 vCPUs, summing to 75 s.", "Its runs, timed or not, include those on the perfect crystal, and the semilocal search for the defect's structures."]}}